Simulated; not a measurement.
{"material": "amorphous Si₂N₂O", "defect": "interstitial Ni", "method": "These results are calculated by density functional theory, in the hybrid HSE06 unless a key names another functional. The film is modelled by 6 periodic cells, with no surface, which were chosen from 32 for a low energy, a wide gap and few dangling bonds. First the learned potential PET-MAD-S 1.6 quenched 1 from the melt at about 60 K/ps, with springs to keep hot anions from pairing; learned NEP potentials quenched 5 from the melt at about 4 K/ps and a chosen density, with springs against gas molecules, and the learned PET-MAD-S 1.6 annealed those. r²SCAN then aged each by keeping whichever of over 100 local disturbances lowered it, and r²SCAN+rVV10 relaxed it to zero stress. Plain r²SCAN then relaxed its atoms once more. Each site is a random hollow of a cell. The film only relaxes about the defect, and isn't melted or annealed with it, so an impurity that was there during growth may be bonded otherwise. The search can move the defect by a bond or more, and to another place at each charge. Our plane-wave PAW DFT code relaxed each charge at fixed volume and spin, first in r²SCAN (500 eV) from distorted starts and from the neighbouring charges' structures, and then in HSE06 (450 eV) from the best of those, at the k-point (¼, ¼, ¼), with Γ too for the band edges. Spin–orbit coupling and zero-point motion are left out. Charged cells have Kumagai and Oba's correction, and vertical levels that of Gake et al., both in our own code, with the film's dielectric constants from perturbation theory in r²SCAN, at Γ in one to three of its cells. A carrier that is trapped away from the defect gets a point charge of its own, even in a neutral cell. Where such a neutral has one pair and no spin, the defect's point charge is shifted by the dipole of the ions' moves. With a distant carrier the correction is rough, and can be off by more than the error stated below.", "known_error": "In our tests, mostly on vacancies, H and main-group guests in oxides and nitrides, a site's thermodynamic level in HSE06 moved by 0.05 eV in VASP at the same structures (root mean square), by 0.2 in a cell four times as large, and by 0.2 with 60% more starts, which moved a mean of six sites by 0.1. Most hardly moved, and a few by 1 eV or more. Those starts moved HSE06's vertical levels by 0.4 eV, and formation energies in both HSE06 and r²SCAN by 0.2, apart from two sites in Si₃N₄. Where we compared them, HSE06's gaps of such cells lay from about 1.5 eV under measured ones (SiO₂ and AlN) to about 1 over (Nb₂O₅), so whether a level near an edge is in a real film's gap isn't settled.", "check_against_measurements": "We found no measured level of an identified defect in an amorphous nitride. In HSE06, eleven vertical levels in amorphous oxides were 0.9 eV from measured absorption, photoemission and detrapping energies (root mean square), which misses our bar of 0.6, though an absorption also has the attraction that these leave out. The error in a change was 1.2 eV, against 2.1 for predicting none. HSE06's thermodynamic levels in two silicate glasses failed against redox potentials in melts: under 80% of pairs were in order, and changes were worse than predicting none. A melt compensates each charge and these cells don't, and the errors follow the defect's charge, by about 1 eV for each unit.", "definitions": "A level is the Fermi level at which two relaxed charges are equal in energy, whatever barrier lies between them. A vertical level keeps the atoms of its first charge, and has no attraction between electron and hole. Each method's edges are its own highest filled and lowest empty levels of the same cell with nothing added. They can be tail states, and they and the film's own traps can lie on the miscoordinated atoms that a fast quench leaves. U is the level at which a charge gains an electron less that at which it loses one. It is given only at sites where every carrier is on or beside the defect, and the spin on the Ni changes in both steps with no bond between anions made or broken, so its mean needn't be the difference of the mean levels. A carrier counts as spread if under about half of it lies in a sphere of 15 atoms' volume. So small a cell can't hold a shallow, hydrogen-like state. A state with no unpaired electron is spin-restricted. Some vertical levels' final states were also tried with two unpaired electrons, of parallel or opposed spins, and the lowest that is on or beside the defect counts. Each method has its own state of each charge, which is the lowest that it found before any correction, except that one with a spread carrier has to be 0.7 eV lower to count, and one with a carrier trapped elsewhere 0.5 eV. Charges that weren't tried can be lower, as the film itself can trap further carriers. A bond is any contact within 0.45 Å of the covalent radii's sum that no third atom bridges at over 80°. But two cations, or two anions, that have two N or O neighbours in common count as bonded only if they share a filled orbital near the gap. Formation energies have the Fermi level at the method's own valence edge, and exchange atoms with fcc Ni. They leave out what the glass itself gained, where undoing the defect shows a gain. If the Ni held all the change, its formal valence would be the charge. An atom's spin or share is that in its Voronoi cell. Where a state lists contacts between the film's cations, two that have an N or O neighbour in common appear only if they share a filled orbital near the gap. A real bond can be missing from that list.", "charges_tried": ["+2", "+1", "0"], "charges_left_out_as_too_large_for_the_cell": ["+4", "+3"], "site": "1 of 6", "place_angstrom": [1.15, 5.89, 9.39], "the_host_cells_atoms_by_number_of_bonds_in_r2scan": {"N": {"3": 44}, "O": {"2": 22}, "Si": {"4": 44}}, "structure_before_relaxing_made_from_the_r2scan_host": {"lattice_angstrom": [[11.022, -0.137, 0.061], [-0.137, 10.921, 0.035], [0.061, 0.035, 10.791]], "positions_angstrom": {"N1": [3.45, 0.89, 3.95], "N2": [7.99, 3.3, 9.17], "N3": [1.53, 9.65, 4.34], "N4": [6.12, 5.06, 7.89], "N5": [3.49, 0.44, 9.02], "N6": [10.26, 2.83, 3.14], "N7": [5.55, 7.4, 6.23], "N8": [6.37, 1.04, 4.39], "N9": [5.03, 4.61, 10.49], "N10": [3.64, 9.05, 10.58], "N11": [4.93, 0.68, 6.58], "N12": [4.88, 2.7, 8.5], "N13": [4.54, 2.79, 2.05], "N14": [6.62, 2.12, 0.44], "N15": [1.38, 8.79, 1.58], "N16": [0.16, 9.2, 6.72], "N17": [6.08, 4.74, 2.17], "N18": [4.64, 6.94, 9.14], "N19": [0.5, 1.02, 10.42], "N20": [4.67, 9.4, 4.94], "N21": [1.73, 7.89, 9.53], "N22": [10.86, 1.03, 7.78], "N23": [0.22, 6.28, 5.93], "N24": [6.95, 2.76, 6.6], "N25": [2.53, 2.38, 7.16], "N26": [7.3, 9.43, 4.46], "N27": [10.36, 9.59, 9.31], "N28": [8.84, 5.11, 7.34], "N29": [10.56, 7.89, 3.03], "N30": [3.05, 0.75, 0.91], "N31": [2.53, 7.8, 6.18], "N32": [8.3, 6.75, 2.13], "N33": [10.37, 7.36, 0.24], "N34": [9.1, 0.98, 10.05], "N35": [9.21, 7.87, 5.26], "N36": [0.75, 1.43, 5.12], "N37": [8.6, 5.72, 10.04], "N38": [2.05, 6.96, 3.7], "N39": [0.64, 3.85, 7.04], "N40": [9.26, 0.19, 4.24], "N41": [9.79, 4.44, 0.94], "N42": [3.1, 6.57, 0.95], "N43": [4.09, 9.12, 7.78], "N44": [10.11, 7.2, 8.21], "O45": [8.88, 10.09, 6.84], "O46": [9.87, 9.85, 1.2], "O47": [10.54, 3.34, 9.5], "O48": [2.37, 10.61, 6.56], "O49": [6.84, 0.93, 8.58], "O50": [6.06, 7.17, 3.55], "O51": [3.49, 4.93, 3.18], "O52": [5.25, 3.57, 4.64], "O53": [3.29, 4.76, 8.22], "O54": [2.64, 5.07, 5.75], "O55": [0.96, 5.16, 2.22], "O56": [7.74, 3.3, 3.99], "O57": [2.48, 2.73, 9.91], "O58": [1.22, 2.88, 1.32], "O59": [0.76, 0.7, 2.84], "O60": [7.61, 0.08, 2.02], "O61": [5.17, 0.2, 2.26], "O62": [9.73, 3.52, 5.61], "O63": [5.55, 10.76, 10.72], "O64": [5.86, 6.99, 0.84], "O65": [9.43, 5.41, 3.97], "O66": [7.38, 7.38, 8.23], "Si67": [5.92, 6.76, 7.84], "Si68": [9.25, 3.81, 4.11], "Si69": [10.39, 4.69, 6.56], "Si70": [5.65, 3.52, 0.91], "Si71": [5.9, 1.73, 7.52], "Si72": [6.59, 2.67, 4.93], "Si73": [6.59, 6.4, 2.18], "Si74": [6.31, 0.56, 1.16], "Si75": [4.82, 4.06, 3.15], "Si76": [1.79, 0.45, 4.12], "Si77": [10.37, 7.54, 6.53], "Si78": [-0.01, 8.1, 9.4], "Si79": [3.89, 10.71, 10.58], "Si80": [7.62, 0.06, 3.66], "Si81": [3.29, 2.1, 8.67], "Si82": [8.79, 9.6, 5.28], "Si83": [3.92, 1.23, 2.32], "Si84": [9.26, 6.14, 0.75], "Si85": [4.81, 4.37, 8.78], "Si86": [4.87, 0.24, 4.88], "Si87": [9.22, 4.12, 10.12], "Si88": [6.03, 8.3, 4.73], "Si89": [10.08, 10.69, 10.61], "Si90": [1.87, 6.44, 5.35], "Si91": [4.15, 8.36, 6.25], "Si92": [1.65, 9.28, 5.99], "Si93": [9.28, 7.0, 3.66], "Si94": [0.86, 2.12, 6.69], "Si95": [7.5, 4.04, 7.65], "Si96": [10.61, 1.26, 3.86], "Si97": [2.34, 4.12, 7.06], "Si98": [3.67, 10.72, 7.55], "Si99": [4.69, 6.29, 10.82], "Si100": [10.53, 1.73, 9.34], "Si101": [10.69, 8.48, 1.47], "Si102": [2.33, 8.04, 0.41], "Si103": [8.66, 6.42, 8.5], "Si104": [7.6, 1.76, 9.76], "Si105": [0.05, 3.86, 1.82], "Si106": [10.28, 10.24, 7.7], "Si107": [1.23, 8.39, 3.25], "Si108": [1.76, 1.75, 0.3], "Si109": [2.42, 5.86, 2.42], "Si110": [3.47, 8.23, 9.07], "Ni111": [1.15, 5.89, 9.39]}}, "gap_in_hse06_ev": 5.14, "gap_in_r2scan_ev": 4.16, "levels": [{"charges": "+2/+1", "above_valence_edge_in_hse06_ev": 1.01, "below_conduction_edge_in_hse06_ev": 4.13, "above_valence_edge_in_r2scan_ev": 0.05}, {"charges": "+1/0", "above_valence_edge_in_hse06_ev": 2.19, "below_conduction_edge_in_hse06_ev": 2.95, "above_valence_edge_in_r2scan_ev": 1.36}], "vertical_levels": [{"from_charge": "+2", "to_charge": "+1", "above_valence_edge_in_hse06_ev": 2.09, "below_conduction_edge_in_hse06_ev": 3.05}, {"from_charge": "+1", "to_charge": "+2", "above_valence_edge_in_hse06_ev": -0.75, "below_conduction_edge_in_hse06_ev": 5.89, "notes_on_hse06": ["Here it lies within the valence band."]}, {"from_charge": "+1", "to_charge": "0", "above_valence_edge_in_hse06_ev": 3.31, "below_conduction_edge_in_hse06_ev": 1.83}, {"from_charge": "0", "to_charge": "+1", "above_valence_edge_in_hse06_ev": 1.28, "below_conduction_edge_in_hse06_ev": 3.85}], "u_by_charge_in_hse06_ev": {"+1": 1.18}, "states_in_hse06": [{"charge": "+2", "unpaired_electrons": 2, "carriers": "on or beside the defect", "lowest_of_the_charges_tried_at_fermi_levels": "below 1.01 eV", "formation_energy_in_r2scan_ev": 0.08, "correction_included_in_hse06_ev": 1.51, "bonds_of_the_added_Ni": "O at 1.96, N at 2.07, O at 2.11, N at 2.14 Å", "atoms_with_most_spin": [{"atom": "Ni111", "spin": 1.71}], "unpaired_electrons_tried_in_either_method": [0, 2], "starts": {"HSE06": 1, "r²SCAN": 22}, "largest_force_ev_per_angstrom": 0.039, "relaxed_positions_of_atoms_that_moved_over_0.15_angstrom": {"N13": [4.36, 2.9, 1.91], "O61": [5.21, 0.36, 2.28], "Si108": [1.71, 1.61, 0.35], "Ni111": [3.12, 3.97, 11.35]}}, {"charge": "+1", "unpaired_electrons": 1, "carriers": "on or beside the defect", "lowest_of_the_charges_tried_at_fermi_levels": "above 1.01 eV and below 2.19 eV", "formation_energy_in_r2scan_ev": 0.13, "correction_included_in_hse06_ev": 0.45, "bonds_of_the_added_Ni": "N at 1.81, N at 2.01, Si at 2.26 Å", "atoms_with_most_spin": [{"atom": "Ni111", "spin": 0.96}], "unpaired_electrons_tried_in_either_method": [1, 3], "starts": {"HSE06": 1, "r²SCAN": 19}, "largest_force_ev_per_angstrom": 0.033, "relaxed_positions_of_atoms_that_moved_over_0.15_angstrom": {"N18": [4.86, 6.96, 9.18], "N21": [1.4, 7.75, 9.69], "N33": [10.11, 7.46, 0.31], "N43": [4.32, 9.22, 7.74], "Si78": [-0.26, 8.13, 9.49], "Si110": [3.88, 8.31, 9.06], "Ni111": [2.14, 7.19, 8.14]}}, {"charge": "0", "unpaired_electrons": 0, "carriers": "on or beside the defect", "lowest_of_the_charges_tried_at_fermi_levels": "above 2.19 eV", "formation_energy_in_r2scan_ev": 1.49, "bonds_of_the_added_Ni": "N at 1.81, N at 1.95, Si at 2.10 Å", "unpaired_electrons_tried_in_either_method": [0, 2], "starts": {"HSE06": 1, "r²SCAN": 21}, "largest_force_ev_per_angstrom": 0.008, "relaxed_positions_of_atoms_that_moved_over_0.15_angstrom": {"N10": [3.47, 9.03, 10.46], "N18": [4.84, 6.96, 9.17], "N21": [1.3, 7.63, 9.76], "N32": [8.24, 6.66, 2.24], "N33": [10.01, 7.51, 0.33], "N43": [4.4, 9.22, 7.74], "Si78": [-0.29, 8.13, 9.52], "Si102": [2.21, 7.95, 0.32], "Si110": [3.73, 8.25, 8.96], "Ni111": [1.96, 7.53, 8.07]}}]}